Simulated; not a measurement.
{"formula": "RbTl2PaSe4", "space_group": "P2/m", "property": "refractive index and optical absorption", "method": {"name": "r²SCAN with spin–orbit coupling, by independent particles, with the shift that would give HSE06's gap without the coupling, and without excitons, local fields or phonons", "program": "dft", "known_error": "In our tests it missed 15 measured gaps of compounds of Tl, Pb or Bi by 0.4 eV on average, mostly too low, and eight refractive indices were 4% too high."}, "notes": ["Each transition is smeared by 0.1 eV, which limits how well an onset is placed.", "r²SCAN misplaces the f levels of Pa, so the transitions from or to them are unreliable.", "The remaining notes are on the crystal's structure and ground state.", "Few compounds of Pa have been made, so a missing competing phase is likelier than usual.", "The ground state's two gaps alone don't show whether spin–orbit coupling has inverted the bands.", "Without spin–orbit coupling, a narrow gap in r²SCAN+rVV10 of a compound of Sb, Te, Hg or Tl can be too wide as well as too narrow.", "With spin–orbit coupling a gap in r²SCAN+rVV10 is usually too narrow, unless the bands are inverted, so it needn't be nearer the real one than the gap without."], "caution": "Some of these results are doubtful; see the notes after them.", "values": {"refractive_index_at_long_wavelengths": 2.66, "electronic_permittivity": 7.06, "refractive_index_at_589_nm": 2.99, "refractive_index_at_589_nm_by_polarisation": {"nearly perpendicular to the ab plane": 2.74, "along b": 2.97, "at 8° from a": 3.23}, "birefringence_at_long_wavelengths": 0.338, "birefringence_at_589_nm": 0.496, "abbe_number": null, "onset_of_direct_absorption_at_1_per_μm_eV": 1.79, "onset_above_band_gap_eV": 0.75, "onset_of_direct_absorption_at_10_per_μm_eV": 2.59, "direct_absorption_at_589_nm_per_μm": 3.3, "efficiency_of_an_ideal_solar_cell_0.5_μm_thick_by_direct_absorption_percent": 14.4}, "structure": {"cell": {"a": 7.872, "b": 4.309, "c": 7.996, "beta": 108.5}, "sites": [["Rb", "1a", 0, 0, 0], ["Tl", "1e", 0.5, 0.5, 0], ["Tl", "1g", 0.5, 0, 0.5], ["Pa", "1f", 0, 0.5, 0.5], ["Se", "2m", 0.2106, 0, 0.7022], ["Se", "2n", 0.2163, 0.5, 0.3006]], "relaxed_in": "r²SCAN+rVV10", "starting_structure": "a calculated one from the Alexandria database"}, "ground_state": {"method": "r²SCAN+rVV10", "program": "dft", "energy_above_hull_meV_per_atom": 40, "magnetic_order": "none"}, "notes_on_the_results": {"notes": ["Every transition is moved up by 0.73 eV, which without the coupling would make the least direct gap 1.71 eV, as in HSE06. The coupling narrows r²SCAN's least direct gap by 0.16 eV, to 0.82 eV, which the shift makes 1.55 eV. It narrows r²SCAN's band gap by 0.24 eV, and the same change turns the 1.29 eV in HSE06 into 1.05 eV.", "Some polarisation reaches 1 per μm at 1.72 eV, and at 2.29 eV all of them do, a spread of 0.57 eV. The first polarisation lies at 4° from a and the last nearly perpendicular to the ab plane, 90° apart.", "Up to 9 eV, the mean ε₂, smoothed by 0.1 eV, has a peak of 10 at 4.4 eV.", "Light of 589 nm lies above the direct gap, so the index there is the real part of a complex one, which we haven't tested and which can change fast with the wavelength. The mean index rises by 0.2117 from 656 to 486 nm, for an Abbe number of 9.4, which doesn't count, since the crystal absorbs at or near those wavelengths.", "Sunlight (AM1.5G) offers 45.8 mA/cm² above the band gap of 1.05 eV, of which a film 500 nm thick on a mirror, with no reflection at its front, absorbs 21.3 by direct transitions. With only the radiative loss of a perfect absorber with that gap, a film's efficiency would be 14.4%. With so indirect a gap a real film also absorbs with a phonon's help, as silicon does, and could be far more efficient.", "Without the coupling, by the same functional and shift, absorption would reach 1 per μm at 2.05 eV, which is 0.76 eV above its band gap of 1.29 eV; the spread between polarisations would be 0.40 eV; at 589 nm the absorption would be 1.3 per μm and the index 3.04; a film's efficiency would be 13.1%."]}, "run_times": {"this_property": ["r²SCAN single point, 2 runs (8 atoms): 6 s (36 k-points) and 38 s (144 k-points) on 4 vCPUs.", "r²SCAN single point with band energies (8 atoms, 100 k-points, bands at 162 k-points): 12 s on 16 vCPUs (Intel Xeon).", "r²SCAN single point with band energies (8 atoms, 100 k-points, bands at 50 k-points): 37 s on 4 vCPUs (Intel Xeon).", "HSE06 single point with band energies (8 atoms, 72 k-points, bands at 5 k-points): 3.3 min on 16 vCPUs (Intel Xeon).", "r²SCAN+SOC single point with band energies (8 atoms, 60 k-points, with a search for the band edges over many further k-points): 7 s on 16 vCPUs (AMD EPYC).", "r²SCAN+SOC ground state and band symmetries (8 atoms, 96 k-points): 38 s on 16 vCPUs (AMD EPYC).", "r²SCAN+SOC single point with independent-particle optics (8 atoms, 150 k-points, 1,200-point k-mesh for the optics, 114 empty bands): 50 min on 16 vCPUs (Intel Xeon).", "r²SCAN single point with independent-particle optics (8 atoms, 150 k-points, 1,200-point k-mesh for the optics, 113 bands): 56 s on 16 vCPUs (Intel Xeon).", "r²SCAN single point with independent-particle optics (8 atoms, 120 k-points, 60-point k-mesh for the optics, 113 bands, k·p interpolation between the k-points): 91 s on 4 vCPUs (Intel Xeon).", "Together these used 15 vCPU-hours."]}}